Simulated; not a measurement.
{"material": "GaSe-type Ga₂SSe (S–Ga–Ga–Se from the bottom) on SnS₂, parallel", "series": ["One layer on SnS₂, parallel, on a common lattice: the upper layer changes", "GaSe-type Ga₂SSe (S–Ga–Ga–Se from the bottom) on one layer, parallel, on a common lattice: the lower layer changes"], "method": "Plane-wave PAW DFT in VASP, with static nuclei and a dipole correction, for a free-standing stack. It's relaxed in r²SCAN+rVV10 at 480 eV and 12×12 k-points, and again in each of rev-vdW-DF2, optB86b-vdW and LDA, on that method's own lattice. The layers are strained to one lattice, at which their tensions cancel, so there is no moiré. HSE06-D3(BJ) gives single points on the r²SCAN+rVV10 structures, at 350 eV and 9×9 k-points. Levels are generalised Kohn–Sham ones, on the mesh and the lines of symmetry, or for HSE06 on its mesh and at the main method's edges and valleys. Spin–orbit coupling is left out unless it's named, and starts with spin were tried in r²SCAN+rVV10. Each layer's type of structure is assumed, and it may never have been made in that form. The whole upper layer is shifted along the cell's long diagonal, and at each shift only its mean place in the plane is held. Each stacking keeps its symmetry, which in the hollows is threefold. Barriers and stresses are read from a Fourier series through those energies and slopes. Real bilayers switch by moving their walls, so the barrier gives no coercive field. The FFT grids are set by hand, so that compared runs share them, and VASP warns wherever one is under its accurate size.", "definitions": "In the eclipsed stacking the facing anions lie over each other, and the hollow ones are a third and two thirds of the cell's long diagonal from it. A stacking's letters are its planes' sites from the bottom, with capitals for the anions and a space between layers. Two layers are parallel if the sites run the same way from the first plane of each to its second. The binding energy is against the layers alone on the same lattice, per area of one interface, and a spacing is between the facing planes of atoms. The potential's step is the electrostatic potential in the vacuum above less that below, and so is positive where the dipole points up. An electron's vacuum level is that much higher below than above. The polarisation is the dipole per area, which is ε₀ times the step. The moved electrons are those that cross the middle of a gap as the layers are put together.", "known_errors": ["Against measurements, r²SCAN+rVV10's mean absolute error, as a share of their mean, is 16% for the steps of BN's and four dichalcogenides' parallel stacks of 2 to 6 layers (chiefly Wang et al., arXiv:2108.07659, and Cao et al., arXiv:2407.20303; 14 values, mostly too low; 18% in changes between like cases, with 13 of 16 the right way; mark met); 2.8% for a BN bilayer's steps up to 1.7 GPa (arXiv:2609.30491; 5 values, mostly too high; 13% in changes between like cases, with 10 of 10 the right way; mark met); 6% for the splittings at K between the layers of WSe₂ (2 values; 36% in changes between like cases, with 1 of 1 the right way; mark met); 7% for bilayers' shear modes (10 values, mostly too low; 29% in changes between like cases, with 4 of 4 the right way; mark met); 6% for their breathing modes (7 values, mostly too low; 48% in changes between like cases, with 5 of 5 the right way; mark met); 51% for a shear wall's width in WS₂ (Weston et al., arXiv:1911.12664, who don't define it; 1 value, too high; mark missed); 0.3% for hexagonal layers' lattice constants, against their bulk crystals' (11 values, mostly too high; 2.2% in changes between like cases, with 53 of 53 the right way; mark met); 1.6% for the distances between layers' middles, against their bulk crystals' (13 values, mostly too high; 3.4% in changes between like cases, with 67 of 67 the right way; mark met). The marks are our own, and were set beforehand.", "Barriers and binding energies weren't checked against measurements. In an early sample of these bilayers, the bridge's energy differs from the RPA's by 6% (40 cases, and 30% at worst) in r²SCAN+rVV10, and by 77% (40 cases, mostly above, and 124% at worst) in HSE06-D3(BJ). Neither the RPA nor HSE06-D3(BJ) has its own spacings, on which that energy depends steeply.", "The LDA has no long-range dispersion. Its binding energies in an early sample of bilayers differ from r²SCAN+rVV10's by 34% (144 cases, mostly below, and 50% at worst).", "In an early sample, Quantum ESPRESSO differs from VASP by 7% (47 cases, mostly below, and at worst −9.9 against +1.9 mV) in the step, and 11% (56 cases, mostly below, and 18% at worst) in the bridge's energy. Each such percentage is the sum of the differences' sizes over the sum of the values'. A later case can differ by more than the sample's worst.", "A Janus layer's own step differs between the codes through Quantum ESPRESSO's potentials, which were made for PBE. In one MoSSe layer its step is 11% under VASP's with PseudoDojo's and 5% over with SG15's, while harder potentials move VASP's by under 2%.", "Band edges and gaps weren't checked against measurements. These methods' gaps, HSE06's included, are usually under a free layer's quasiparticle gap."], "layers_from_the_bottom": [{"layer": "SnS₂", "structure": "octahedral (T)", "r²SCAN+rVV10": {"own_lattice_constant_A": 3.655, "strain_percent": 0.13, "size_of_its_own_step_V": 0.0}}, {"layer": "GaSe-type Ga₂SSe (S–Ga–Ga–Se from the bottom)", "structure": "of GaSe's type", "r²SCAN+rVV10": {"own_lattice_constant_A": 3.664, "strain_percent": -0.12, "size_of_its_own_step_V": 0.216}}], "symmetry": "The two hollow stackings aren't related by symmetry, so they can differ in energy, and their dipoles needn't be opposite.", "lattice_constant_A": {"r²SCAN+rVV10": 3.66, "rev-vdW-DF2": 3.685, "optB86b-vdW": 3.677, "LDA": 3.62}, "binding_energy_in_the_lower_hollow_meV_per_A2": {"r²SCAN+rVV10": 15.28, "LDA": 9.75}, "stackings": {"first hollow": {"sites": "AbC AbbA", "spacing_A": {"r²SCAN+rVV10": 3.103, "rev-vdW-DF2": 2.986, "optB86b-vdW": 2.997, "LDA": 2.85}, "potential's_step_mV": {"r²SCAN+rVV10": 242.2, "rev-vdW-DF2": 320.5, "optB86b-vdW": 312.5, "LDA": 279.3, "HSE06-D3(BJ)": 225.0}, "upward_force_left_on_the_upper_layer_eV_per_A_per_cell": {"HSE06-D3(BJ)": -0.072}, "electrons_moved_up_1e12_per_cm2": {"r²SCAN+rVV10": [-0.96]}, "shear_mode_of_rigid_layers_per_cm": {"r²SCAN+rVV10": 16.8, "rev-vdW-DF2": 18.3, "optB86b-vdW": 18.2, "LDA": 19.8}, "breathing_mode_of_rigid_layers_per_cm": {"r²SCAN+rVV10": 28.7, "rev-vdW-DF2": 29.4, "optB86b-vdW": 29.5, "LDA": 29.7}, "gap_eV": {"r²SCAN+rVV10": 1.144, "rev-vdW-DF2": 0.834, "rev-vdW-DF2 with spin–orbit coupling": 0.814, "optB86b-vdW": 0.867, "LDA": 0.818, "HSE06": 1.643}, "valence_and_conduction_edges_against_the_vacuum_above_eV": {"r²SCAN+rVV10": [-6.079, -4.935], "rev-vdW-DF2": [-5.982, -5.147], "rev-vdW-DF2 with spin–orbit coupling": [-5.955, -5.141], "optB86b-vdW": [-5.957, -5.09], "LDA": [-5.944, -5.126], "HSE06": [-6.374, -4.731]}, "their_places": {"r²SCAN+rVV10": ["0.21 of the way from Γ to K, with 8% and 92% on the layers from the bottom", "M, with 98% and 2% on the layers from the bottom"], "rev-vdW-DF2 with spin–orbit coupling": ["0.21 of the way from Γ to K, with 12% and 88% on the layers from the bottom", "M, with 96% and 4% on the layers from the bottom"], "HSE06": ["0.21 of the way from Γ to K, with 8% and 92% on the layers from the bottom", "M, with 98% and 2% on the layers from the bottom"]}}, "second hollow": {"sites": "AbC BccB", "energy_over_the_first_hollow_meV_per_cell": {"r²SCAN+rVV10": -0.85, "optB86b-vdW": 3.93, "LDA": 2.74, "HSE06-D3(BJ)": 3.12}, "spacing_A": {"r²SCAN+rVV10": 3.13, "rev-vdW-DF2": 3.059, "optB86b-vdW": 3.058, "LDA": 2.925}, "potential's_step_mV": {"r²SCAN+rVV10": 249.3, "rev-vdW-DF2": 324.8, "optB86b-vdW": 317.8, "LDA": 287.0, "HSE06-D3(BJ)": 228.4}, "upward_force_left_on_the_upper_layer_eV_per_A_per_cell": {"HSE06-D3(BJ)": -0.069}, "electrons_moved_up_1e12_per_cm2": {"r²SCAN+rVV10": [-1.4]}, "shear_mode_of_rigid_layers_per_cm": {"r²SCAN+rVV10": 16.5, "rev-vdW-DF2": 16.3, "optB86b-vdW": 16.4, "LDA": 17.8}, "breathing_mode_of_rigid_layers_per_cm": {"r²SCAN+rVV10": 30.5, "rev-vdW-DF2": 30.6, "optB86b-vdW": 30.8, "LDA": 31.8}, "gap_eV": {"r²SCAN+rVV10": 1.13, "rev-vdW-DF2": 0.82, "rev-vdW-DF2 with spin–orbit coupling": 0.799, "optB86b-vdW": 0.853, "LDA": 0.803, "HSE06": 1.632}, "valence_and_conduction_edges_against_the_vacuum_above_eV": {"r²SCAN+rVV10": [-6.086, -4.956], "rev-vdW-DF2": [-6.0, -5.18], "rev-vdW-DF2 with spin–orbit coupling": [-5.973, -5.174], "optB86b-vdW": [-5.972, -5.119], "LDA": [-5.97, -5.166], "HSE06": [-6.381, -4.749]}, "their_places": {"r²SCAN+rVV10": ["0.21 of the way from Γ to K, with 8% and 92% on the layers from the bottom", "M, with 98% and 2% on the layers from the bottom"], "rev-vdW-DF2 with spin–orbit coupling": ["0.24 of the way from Γ to K, with 10% and 90% on the layers from the bottom", "M, with 97% and 3% on the layers from the bottom"], "HSE06": ["0.21 of the way from Γ to K, with 7% and 93% on the layers from the bottom", "M, with 98% and 2% on the layers from the bottom"]}}, "bridge": {"sites": "midway between the hollows", "energy_over_the_first_hollow_meV_per_cell": {"r²SCAN+rVV10": 14.82, "LDA": 18.68, "HSE06-D3(BJ)": 23.32}, "spacing_A": {"r²SCAN+rVV10": 3.24, "LDA": 3.044}, "potential's_step_mV": {"r²SCAN+rVV10": 243.0, "LDA": 274.5, "HSE06-D3(BJ)": 226.6}, "upward_force_left_on_the_upper_layer_eV_per_A_per_cell": {"HSE06-D3(BJ)": -0.069}}, "eclipsed": {"sites": "AbC CaaC", "energy_over_the_first_hollow_meV_per_cell": {"r²SCAN+rVV10": 70.13, "optB86b-vdW": 77.48, "LDA": 66.95, "HSE06-D3(BJ)": 104.47}, "spacing_A": {"r²SCAN+rVV10": 3.804, "rev-vdW-DF2": 3.717, "optB86b-vdW": 3.706, "LDA": 3.673}, "potential's_step_mV": {"r²SCAN+rVV10": 230.8, "rev-vdW-DF2": 289.3, "optB86b-vdW": 285.1, "LDA": 243.4, "HSE06-D3(BJ)": 222.3}, "upward_force_left_on_the_upper_layer_eV_per_A_per_cell": {"HSE06-D3(BJ)": -0.061}}}, "sliding_between_the_hollows": {"change_in_the_step_from_the_first_to_the_second_mV": {"r²SCAN+rVV10": 7.2, "rev-vdW-DF2": 4.3, "optB86b-vdW": 5.3, "LDA": 7.7, "HSE06-D3(BJ)": 3.4}, "half_the_change_in_polarisation_pC_per_m": {"r²SCAN+rVV10": 0.032, "rev-vdW-DF2": 0.019, "optB86b-vdW": 0.023, "LDA": 0.034, "HSE06-D3(BJ)": 0.015}, "methods_agree_on_that_change's_sign": "yes", "methods_agree_on_the_lower_hollow": "no", "barrier_from_the_lower_hollow_meV_per_cell": {"r²SCAN+rVV10": 15.68, "LDA": 18.68}, "barrier_from_the_lower_hollow_meV_per_A2": {"r²SCAN+rVV10": 1.352, "LDA": 1.647}, "barrier_from_the_higher_hollow_meV_per_cell": {"r²SCAN+rVV10": 14.84, "LDA": 15.94}, "largest_shear_stress_out_of_the_lower_hollow_MPa": {"r²SCAN+rVV10": 300.0, "optB86b-vdW": 365.0, "LDA": 407.0}}, "r²SCAN+rVV10_along_the_long_diagonal": {"shift_from_the_eclipsed_stacking_A": [0.0, 1.057, 2.113, 2.641, 3.17, 3.698, 4.226, 5.283], "energy_meV_per_cell": [70.13, 44.85, 0.0, 8.68, 14.82, 7.85, -0.85, 44.39], "spacing_A": [3.804, 3.511, 3.103, 3.176, 3.24, 3.188, 3.13, 3.511], "potential's_step_mV": [230.8, 235.5, 242.2, 241.6, 243.0, 246.3, 249.3, 236.3]}, "r²SCAN+rVV10_structure_in_the_second_hollow": {"cell_A": [[3.1695, -1.8299, 0.0], [3.1695, 1.8299, 0.0], [0.0, 0.0, 25.0]], "fractional_positions": {"S": "0.0000 0.0000 0.2846; 0.6667 0.6667 0.4018; 0.3333 0.3333 0.5270", "Sn": "0.3333 0.3333 0.3432", "Ga": "0.6667 0.6667 0.5684; 0.6667 0.6667 0.6658", "Se": "0.3333 0.3333 0.7139"}}, "run_times": ["r²SCAN+rVV10 relaxation in VASP, 10 runs (3 to 4 atoms): 57 to 804 s each on 8 vCPUs (AMD EPYC, Intel Xeon).", "r²SCAN+rVV10 relaxation in VASP, 10 runs (4 to 7 atoms): 542 to 1,530 s each on 16 vCPUs (AMD EPYC, Intel Xeon).", "r²SCAN+rVV10 single point and bands in VASP, 2 runs (7 atoms): 224 to 334 s each on 32 vCPUs (AMD EPYC).", "r²SCAN+rVV10 single points in VASP, 2 runs (7 atoms): 830 to 841 s each on 16 vCPUs (Intel Xeon).", "rev-vdW-DF2 relaxation in VASP, 13 runs (3 to 7 atoms): 33 to 599 s each on 8 vCPUs (AMD EPYC, Intel Xeon).", "rev-vdW-DF2 relaxation in VASP, 5 runs (7 atoms): 324 to 484 s each on 16 vCPUs (AMD EPYC).", "rev-vdW-DF2 single point and bands in VASP, 2 runs (7 atoms): 134 to 227 s each on 16 vCPUs (AMD EPYC).", "rev-vdW-DF2 single point and bands with spin–orbit coupling in VASP, 2 runs (7 atoms): 652 to 974 s each on 32 vCPUs (AMD EPYC).", "rev-vdW-DF2 single points in VASP, 2 runs (7 atoms): 494 to 655 s each on 8 vCPUs (AMD EPYC, Intel Xeon).", "optB86b-vdW relaxation in VASP, 13 runs (3 to 7 atoms): 36 to 511 s each on 8 vCPUs (AMD EPYC, Intel Xeon).", "optB86b-vdW relaxation in VASP, 5 runs (7 atoms): 316 to 501 s each on 16 vCPUs (AMD EPYC, Intel Xeon).", "optB86b-vdW single point and bands in VASP, 2 runs (7 atoms): 217 s each on 16 vCPUs (AMD EPYC).", "optB86b-vdW single points in VASP, 2 runs (7 atoms): 474 to 645 s each on 8 vCPUs (AMD EPYC, Intel Xeon).", "LDA relaxation in VASP, 13 runs (3 to 7 atoms): 16 to 297 s each on 8 vCPUs (AMD EPYC, Intel Xeon).", "LDA relaxation in VASP, 5 runs (7 atoms): 282 to 528 s each on 16 vCPUs (AMD EPYC, Intel Xeon).", "LDA single point and bands in VASP, 2 runs (7 atoms): 113 to 223 s each on 16 vCPUs (AMD EPYC).", "LDA single points in VASP, 2 runs (7 atoms): 370 to 728 s each on 8 vCPUs (AMD EPYC).", "HSE06-D3(BJ) single point in VASP, 4 runs (7 atoms): 1,536 to 3,632 s each on 32 vCPUs (AMD EPYC).", "r²SCAN+rVV10 single points with spin in VASP, 2 runs (7 atoms): 755 to 822 s each on 16 vCPUs (AMD EPYC, Intel Xeon).", "r²SCAN+rVV10 single points of the layers, together and alone, in VASP, 2 runs (7 atoms): 312 to 318 s each on 16 vCPUs (AMD EPYC, Intel Xeon).", "r²SCAN+rVV10 relaxation in VASP (7 atoms): 610 s on 32 vCPUs (AMD EPYC)."]}